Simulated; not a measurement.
{"what": "The passage of one Cu atom through monolayer 1H-MoS₂ with no defect, at 2% biaxial tension.", "series": ["Metals through monolayer 1H-MoS₂ with no defect, at 2% biaxial tension (the metal changes)", "Cu through monolayer 1H-MoS₂ with no defect, under biaxial tension (the strain changes)"], "method": "Plane-wave PAW DFT in our DFT code, with a smooth cutoff about 450 eV, Gaussian smearing of 0.01 eV, a dipole correction and a search for lower electronic states at each minimum and top. Structures, and every value that names no other method, are from r²SCAN+rVV10 on Γ alone, at its own lattice constant. The values of HSE06+rVV10, rev-vdW-DF2, RPBE are single points at those structures, and not their own minima or saddles. HSE06's rVV10 has our DFT code's own fitted damping. RPBE has no dispersion. Each value under energies includes the change that r²SCAN+rVV10 gave on a Γ-centred 3×3 k-mesh. The periodic cell is neutral, with one guest, and the sheet free-standing, with no substrate, metal film or field. Energies are static, with no zero-point or thermal terms, and with collinear spin and no spin–orbit coupling.", "search": "The learned potential PET-MAD-S 1.6 proposed the structures: it dropped the atom on up to ten spots of each face (or of one, where they're alike) and put it at 16 random places in the sheet, all within 2.5 Å of the cell's middle, and relaxed 8 ways through, of which 2 had their minima relaxed in DFT. The minima and tops given here were then relaxed in r²SCAN+rVV10, with every atom free and the cell fixed, the tops by a climbing elastic band. The atom was also dropped on any of the usual sites that those lacked in r²SCAN+rVV10 itself. The path is the lowest over all those hops, which may be joined through copies by symmetry. Hops that looked far lower than the highest weren't climbed. No path was tried on which the atom stays behind in place of one of the sheet's, so a lower route may exist.", "lab_check": "The barriers are unchecked, as we found no measured one for a metal's passage through a known opening. Against related measurements, mostly on supported sheets or bulk crystals, r²SCAN+rVV10 missed two of our marks. Taking a top under the free atom's energy plus 0.3 eV as passable, it gave 4 of 5 reported outcomes (3 of them inferred with DFT's help), but not the only one that was blocked, Au at bilayer silica. For K on graphene it gave a binding 46% (0.46 eV) stronger, and a height just over 7% lower, than those on graphite, against marks of 25% and 7%. It met our marks on 6 bond lengths in graphene's holes (1.2% off on average; 4 are EXAFS fits of N-doped carbon powders) and on adatoms' sites and magnetism (5 of 6 right, but not Co's site).", "known_errors": "The search can miss a lower path or minimum. A second one, with other random starts and twice the effort, moved 5 of 58 random cases' barriers by over 0.1 eV: one down by 0.4 eV (53%), and four up by 8 to 14%. Another learned potential led DFT to a barrier over 0.1 eV lower in 2 of 27 (by 4 to 5%), and to such a deeper minimum in 1 of 28 (by 7% of its binding). Cells about twice as large moved 10 barriers by 0.05 eV on average (1.5% of their mean, but 45% of the smallest), and their binding energies by up to 7%, though the cases that depend most on the k-mesh weren't among them. In 4 cases VASP, on the same structures, differed by up to 0.02 eV in the barrier (at most 8%) and up to 0.13 eV in the binding energy (29% of that one).", "definitions": "A minimum counts if the guest has pulled none of the sheet's atoms from its place, or else only where no other was found. A landing is the lowest such one that an atom dropped from that side relaxed into, which can lie within the sheet, or at which the proposed paths stopped at over 2.1 Å from the middle on that side, if the way from there has the same top. A barrier is the path's top over that landing, so it leaves out the energy to get away again afterwards. The binding energy is the free atom's and the empty sheet's, less that of the deepest minimum that counts, which needn't lie on the path. A height is over the sheet's middle plane, as that lies about the atom. The solid metal is fcc Cu.", "empty_sheet": {"cell": "Mo27S54", "unstrained_lattice_constant_A": 3.172, "faces_are_alike": true, "widest_straight_channel_radius_to_the_nuclei_A": 1.87, "cell_moment_muB": {"r²SCAN+rVV10": 0.0, "HSE06+rVV10": 0.0, "rev-vdW-DF2": 0.0, "RPBE": 0.0}, "highest_filled_and_lowest_empty_level_from_the_upper_vacuum_eV": {"r²SCAN+rVV10": [-6.02, -4.72], "HSE06+rVV10": [-6.33, -4.63]}}, "free_atom_moment_muB": {"r²SCAN+rVV10": 1.0, "HSE06+rVV10": 1.0, "rev-vdW-DF2": 1.0, "RPBE": 1.0}, "energies": {"barrier_from_above_eV": {"r²SCAN+rVV10": 3.22, "HSE06+rVV10": 3.26, "rev-vdW-DF2": 3.26, "RPBE": 3.52}, "binding_energy_eV": {"r²SCAN+rVV10": 1.95, "HSE06+rVV10": 1.63, "rev-vdW-DF2": 1.42, "RPBE": 0.82}, "top_over_the_free_atom_eV": {"r²SCAN+rVV10": 1.27, "HSE06+rVV10": 1.63, "rev-vdW-DF2": 1.84, "RPBE": 2.7}, "deepest_minimum_over_the_solid_metal_eV": {"r²SCAN+rVV10": 2.19}, "top_over_the_solid_metal_eV": {"r²SCAN+rVV10": 5.4}}, "agreement": {"barrier_from_above": "The 4 functionals span 0.30 eV (9% of r²SCAN+rVV10's value), and agree on the sign.", "binding_energy": "The 4 functionals span 1.13 eV (58% of r²SCAN+rVV10's value), and agree on the sign.", "top_over_the_free_atom": "The 4 functionals span 1.43 eV (113% of r²SCAN+rVV10's value), and agree on the sign."}, "rates": {"about": "log₁₀ of the passages a second of an atom at the upper landing, by Arrhenius's law with an assumed, and not calculated, attempt frequency of 10¹³ per second. It leaves out getting away on the far side, and the atom's leaving by easier ways.", "at_100_C": {"r²SCAN+rVV10": -30.5, "HSE06+rVV10": -31.0, "rev-vdW-DF2": -31.0, "RPBE": -34.5, "spread_in_decades": 4.1}, "at_400_C": {"r²SCAN+rVV10": -11.1, "HSE06+rVV10": -11.4, "rev-vdW-DF2": -11.4, "RPBE": -13.4, "spread_in_decades": 2.2}}, "landing_from_above": {"height_A": 2.63, "nearest_neighbours_A": {"S": [2.22, 2.22, 2.22], "Mo": [2.65]}, "guest_hirshfeld_moment_muB": 0.03, "guest_bader_charge_e": 0.58, "largest_move_of_a_sheet_atom_A": 0.07, "cell_moment_muB": {"r²SCAN+rVV10": 1.0, "HSE06+rVV10": 1.0, "rev-vdW-DF2": 1.0, "RPBE": 1.0}, "about_the_moments": "On the finer k-mesh r²SCAN+rVV10 gives the cell 0.56 μB, so these moments, and the splitting of any levels, come partly from the coarser one.", "highest_filled_and_lowest_empty_level_from_the_upper_vacuum_eV": {"r²SCAN+rVV10": [-4.58, -4.48], "HSE06+rVV10": [-4.71, -4.39]}}, "top_of_the_path": {"height_A": -0.0, "nearest_neighbours_A": {"Mo": [2.25, 2.25, 2.28], "S": [2.38, 2.38, 2.47, 2.47, 2.47, 2.47]}, "guest_hirshfeld_moment_muB": 0.11, "guest_bader_charge_e": 0.32, "largest_move_of_a_sheet_atom_A": 0.41, "cell_moment_muB": {"r²SCAN+rVV10": 1.0, "HSE06+rVV10": 1.0, "rev-vdW-DF2": 1.0, "RPBE": 1.0}, "highest_filled_and_lowest_empty_level_from_the_upper_vacuum_eV": {"r²SCAN+rVV10": [-5.55, -5.09], "HSE06+rVV10": [-6.03, -4.9]}, "energy_of_bending_the_sheet_alone_eV": 3.39}, "path": {"about": "From above to below, in r²SCAN+rVV10, without the finer mesh. Energies count from the landing from above, and the images' include the smearing's entropy.", "steps": [{"minimum_eV": 0.0, "height_A": 2.63, "nearest_neighbours_A": {"S": [2.22, 2.22, 2.22], "Mo": [2.65]}}, {"hop": "not climbed, as it looked far lower than the highest"}, {"minimum_eV": 0.27, "height_A": 2.53, "nearest_neighbours_A": {"S": [2.19, 2.19, 2.19]}}, {"hop": "climbed", "top_eV": 3.3, "images_height_A": [2.53, 1.96, 1.22, 0.75, -0.0, -0.61, -1.23, -1.97, -2.53], "images_eV": [0.27, 0.52, 1.43, 2.15, 3.3, 2.41, 1.42, 0.51, 0.27], "images_cell_moment_muB": [1.0, 1.0, 1.0, 1.0, 1.0, 1.0, 1.0, 1.0, 1.0]}, {"minimum_eV": 0.27, "height_A": -2.53, "nearest_neighbours_A": {"S": [2.19, 2.19, 2.19]}}, {"hop": "not climbed, as it looked far lower than the highest"}, {"minimum_eV": 0.0, "height_A": -2.63, "nearest_neighbours_A": {"S": [2.22, 2.22, 2.22], "Mo": [2.65]}}], "higher_paths_tops_eV": [3.4]}, "structures": {"about": "Cartesian positions in Å, from r²SCAN+rVV10, of the guest and of 24 of the sheet's atoms about its way.", "cell": [[14.561, 8.407, 0.0], [-14.561, 8.407, 0.0], [0.0, 0.0, 17.0]], "empty": ["Mo 3.24 1.87 0.00", "Mo 0.00 1.87 0.00", "S 1.62 0.93 1.54", "S 1.62 0.93 -1.54", "S 0.00 3.74 1.54", "S 0.00 3.74 -1.54", "Mo -3.24 -3.74 0.00", "S -1.62 -4.67 1.54", "S -1.62 -4.67 -1.54", "Mo 0.00 -3.74 0.00", "S 1.62 -4.67 1.54", "S 1.62 -4.67 -1.54", "Mo -1.62 -0.93 0.00", "S 0.00 -1.87 1.54", "S 0.00 -1.87 -1.54", "Mo 3.24 -3.74 0.00", "Mo 1.62 -0.93 0.00", "S 3.24 -1.87 1.54", "S 3.24 -1.87 -1.54", "S -3.24 -1.87 1.54", "S -3.24 -1.87 -1.54", "Mo -3.24 1.87 0.00", "S -1.62 0.93 1.54", "S -1.62 0.93 -1.54"], "landing_from_above": ["Cu -1.62 -0.93 2.65", "Mo 3.24 1.87 0.00", "Mo 0.03 1.88 0.01", "S 1.64 0.95 1.54", "S 1.63 0.94 -1.53", "S 0.01 3.75 1.53", "S 0.01 3.74 -1.53", "Mo -3.23 -3.77 0.01", "S -1.62 -4.70 1.54", "S -1.62 -4.68 -1.53", "Mo 0.00 -3.77 0.01", "S 1.63 -4.69 1.53", "S 1.61 -4.68 -1.53", "Mo -1.62 -0.93 0.00", "S 0.06 -1.90 1.56", "S 0.01 -1.87 -1.51", "Mo 3.23 -3.74 0.00", "Mo 1.64 -0.92 0.01", "S 3.26 -1.87 1.53", "S 3.24 -1.86 -1.53", "S -3.29 -1.90 1.56", "S -3.24 -1.87 -1.51", "Mo -3.26 1.88 0.01", "S -1.62 1.00 1.56", "S -1.62 0.94 -1.51"], "top_of_the_path": ["Cu 0.00 -0.06 0.00", "Mo 3.28 1.89 0.00", "Mo 0.00 2.22 0.00", "S 1.67 0.97 1.51", "S 1.67 0.97 -1.51", "S 0.00 3.93 1.60", "S 0.00 3.93 -1.60", "Mo -3.31 -3.77 0.00", "S -1.64 -4.67 1.53", "S -1.64 -4.67 -1.53", "Mo 0.00 -3.78 0.00", "S 1.64 -4.67 1.53", "S 1.64 -4.67 -1.53", "Mo -2.00 -1.10 0.00", "S 0.00 -1.90 1.50", "S 0.00 -1.90 -1.50", "Mo 3.31 -3.77 0.00", "Mo 2.00 -1.10 0.00", "S 3.43 -1.97 1.61", "S 3.43 -1.97 -1.61", "S -3.43 -1.97 1.61", "S -3.43 -1.97 -1.61", "Mo -3.28 1.89 0.00", "S -1.67 0.97 1.51", "S -1.67 0.97 -1.51"]}, "run_times": ["relaxation with r²SCAN+rVV10 in our DFT code (3 atoms): 6 s on 8 vCPUs (AMD EPYC).", "starting structures, relaxed by the learned potential PET-MAD-S 1.6 (81 atoms): 57 s on 4 vCPUs (AMD EPYC).", "r²SCAN+rVV10 relaxations in our DFT code, with searches for lower electronic states, 7 runs (81 to 82 atoms): 107 to 726 s each on 16 vCPUs (AMD EPYC, Intel Xeon).", "a search for resting places and paths, by the learned potential PET-MAD-S 1.6 (82 atoms): 1,143 s on 8 vCPUs (AMD EPYC).", "r²SCAN+rVV10 climbing elastic band in our DFT code, with a search for lower electronic states at its top, 2 runs (82 atoms): 1,499 to 4,617 s each on 16 vCPUs (AMD EPYC).", "single points in our DFT code, with searches for lower electronic states, by r²SCAN+rVV10, rev-vdW-DF2, RPBE, 4 runs (1 to 82 atoms): 31 to 1,017 s each on 16 vCPUs (AMD EPYC).", "HSE06+rVV10 single point in our DFT code, started from r²SCAN+rVV10's, with searches for lower electronic states, 4 runs (1 to 82 atoms): 22 to 62 s each on one H200.", "single points in our DFT code, with searches for lower electronic states, by r²SCAN+rVV10 (81 atoms): 368 s on 16 vCPUs (Intel Xeon).", "r²SCAN+rVV10 relaxation of the solid metal in our DFT code (1 atoms): 8 s on 8 vCPUs (AMD EPYC)."]}